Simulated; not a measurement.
{"title": "On GaF₃(01-12) at its fivefold site, one Ga atom takes 3 dmae in exchange for the surface's halide", "sort": "ligand exchange", "process": "A model of a step in thermal atomic layer etching. Materials and reagents are varied systematically, so this pair needn't be a known or workable etch.", "surface": "GaF₃(01-12) at its fivefold site. The reacting atom is one of the top Ga atoms, chosen for its low coordination. It starts with 5 F as neighbours, of which no F is terminal.", "notation": "Each energy is that of its equation's right side less the left, so it's negative where energy is released. What isn't in square brackets is a gas. dmae is 2-dimethylaminoethoxide.", "series": [{"series": "On fluorides and fluorinated surfaces, a metal atom takes 3 dmae in exchange for the surface's halide", "what_changes": "the surface", "here": "GaF₃(01-12) at its fivefold site"}, {"series": "On GaF₃(01-12) at its fivefold site, one Ga atom takes 3 of an anionic ligand in exchange for the surface's halide", "what_changes": "the ligand", "here": "dmae"}, {"series": "On GaF₃(01-12) at its fivefold site, one Ga atom takes one dmae after another", "what_changes": "their number", "here": 3}, {"series": "On fluorides and fluorinated surfaces, a metal atom takes as many dmae as its valence", "what_changes": "the surface", "here": "GaF₃(01-12) at its fivefold site"}], "method": {"slab": "The slab was cut from the crystal, at r²SCAN+rVV10's lattice, as a stoichiometric and nonpolar one whose ending the learned potential PET-MAD chose. Both its sides were relaxed in r²SCAN+rVV10 before its lowest atoms were held. For this record DFT relaxed all but the 56 held atoms of the slab's 192 (Ga₄₈F₁₄₄), in a periodic cell of 14.21 by 14.21 Å at 86° (2.01 nm²) that is 30 Å high.", "dft": "Plane-wave PAW DFT in our DFT code, with a cutoff of 570 eV (around which the plane waves fade out), the Γ point alone, Gaussian smearing of 0.02 eV and a dipole correction. Each gas is one molecule in a box, at the same cutoff. Structures were converged on r²SCAN+rVV10's own forces, to 0.03 eV/Å unless a doubt says otherwise, by our optimiser, in which a learned potential only chooses the next point. Each energy is then a single point with a search for lower electronic states, magnetic ones included. The values in HSE06-D3(BJ), rev-vdW-DF2, RPBE and ωB97M-V are such single points on r²SCAN+rVV10's structures, and not those methods' own minima or saddles. RPBE has no dispersion term, so can put a state that dispersion binds, as it does a large adsorbed molecule, far too high.", "search": "Each changed surface was searched with the potential PET-MAD-S 1.6, learned from r²SCAN without spin, with D3(BJ) added, in 480 to 720 relaxations from random starts, short hot dynamics, ligands placed anew and hops of anions. Only forms in which every ligand is whole and bonded to the reacting atom, and no other metal atom has moved by over 1.6 Å, were counted. Those counts include a deeper search, from new starts and with more moves of anions, for the surface with 2 dmae on its Ga atom and 2 F fewer, the surface with 3 dmae on its Ga atom and 3 F fewer and the surface without its Ga atom and 3 F. The vacancy was also searched without the limit on moves. More starts were then made from these states' forms and their relatives' (with other ligands, or more or fewer, on this slab or a like one), and most were first relaxed and ranked with a second learned potential. Such a start led DFT to the given form of [the surface with 3 dmae on its Ga atom and 3 F fewer] and [the surface without its Ga atom and 3 F, with its other metal atoms free to change sites]. This record's counts and times leave out that ranking, and the starts that weren't kept. Molecules' shapes and spins were searched with the learned potential OrbMol-v2. DFT relaxed the lowest one or few of each, and its own lowest is given. A lower form may exist.", "crystal": "The bulk crystal is GaF₃ in the space group R-3c, relaxed in r²SCAN+rVV10, with a 5×5×5 mesh of k-points."}, "known_errors": ["This sort missed our check against the temperatures at which chlorosilanes and TiCl₄ begin to etch fluoride powders, which tests only an order. Over 17 cases, the energy of an atom's whole removal from one flat face in r²SCAN+rVV10 put 28 of 38 like pairs (74%) in the measured order, where the mark was 75% and chance gives 50%. Those cases rest on seven slabs, and no other ligand or sort of surface was tested.", "A search with twice the effort and another seed led DFT to a form of one of the changed surfaces over 0.1 eV lower in 11 of 46 repeated cases (by up to 1.33 eV). Those repeats were made without any deeper search. On halides, slabs with 1.5 to 2.1 times the atoms changed 12 cases' energies by 0.076 eV on average (2.1% of their mean size), and by at most 0.22. VASP, on the same structures and where it found the same total moments, changed 26 cases' energies by 0.035 eV on average (1.3% of their mean size), and by at most 0.18. A finer k-mesh changed 24 cases' energies by 0.007 eV on average (0.2% of their mean size), and by at most 0.08.", "With two or more ligands on the atom, one search alone can miss a far lower form. ", "Molecules and crystals passed our check of the changes between like cases, against measured or tabulated enthalpies, which include the vibrations that these energies lack. r²SCAN+rVV10's mean errors, with their shares of the enthalpies' mean size, were 0.17 eV (5%) for 19 sublimations of halides, 0.10 eV (9%) for 13 gaseous dimers and adducts, 0.31 eV (33%) for 9 gas reactions that each exchange two to four F for Cl (half of it from InF₃ alone) and 0.33 eV (35%) for 4 reactions that form gaseous acetylacetonates. In the first two groups its values mostly lie above the enthalpies. On r²SCAN+rVV10's structures the four shares were 4, 8, 50 and 52% in HSE06-D3(BJ); 11, 10, 39 and 46% in rev-vdW-DF2; 43, 42, 41 and 53% in RPBE; 4, 5, 35 and 24% in ωB97M-V.", "Energies are electronic ones, extrapolated to no smearing, with no zero-point, thermal or entropy terms and no spin–orbit coupling. They hold for this slab and coverage, and the slab's size wasn't varied for this case.", "These are differences between minima. No barrier was calculated, nor any decomposition of the ligands, and each gas is the one written molecule, though some would condense or form larger ones."], "doubts": ["Some of these results are doubtful; see the notes after them."], "values": [{"quantity": "energy to take up the last ligand from its acid", "definition": "[the surface with 2 dmae on its Ga atom and 2 F fewer] + Hdmae → [the surface with 3 dmae on its Ga atom and 3 F fewer] + HF", "eV": {"r²SCAN+rVV10": -0.18, "HSE06-D3(BJ)": 0.0, "rev-vdW-DF2": 0.02, "ωB97M-V": -0.26}}, {"quantity": "energy for the atom to leave with its ligands", "definition": "[the surface with 3 dmae on its Ga atom and 3 F fewer] → [the surface without its Ga atom and 3 F] + Ga(dmae)₃", "eV": {"r²SCAN+rVV10": 6.78, "HSE06-D3(BJ)": 5.83, "rev-vdW-DF2": 5.35, "ωB97M-V": 6.71}}, {"quantity": "energy for the atom to leave as its plain halide", "definition": "[the starting surface] → [the surface without its Ga atom and 3 F] + GaF₃", "eV": {"r²SCAN+rVV10": 4.76, "HSE06-D3(BJ)": 4.23, "rev-vdW-DF2": 3.73, "RPBE": 2.28, "ωB97M-V": 4.55}, "agreement": "The 4 methods with dispersion agree on the sign, and span 1.03 eV, or 22% of r²SCAN+rVV10's value. RPBE, without dispersion, has the same sign as r²SCAN+rVV10."}, {"quantity": "energy of the whole removal from this site", "definition": "[the starting surface] + 3 Hdmae → [the surface without its Ga atom and 3 F] + Ga(dmae)₃ + 3 HF", "eV": {"r²SCAN+rVV10": 3.97, "HSE06-D3(BJ)": 3.56, "rev-vdW-DF2": 3.12, "RPBE": 2.8, "ωB97M-V": 3.74}, "agreement": "The 4 methods with dispersion agree on the sign, and span 0.85 eV, or 21% of r²SCAN+rVV10's value. RPBE, without dispersion, has the same sign as r²SCAN+rVV10."}, {"quantity": "energy of the vacancy's healing", "definition": "[the surface without its Ga atom and 3 F] → [the surface without its Ga atom and 3 F, with its other metal atoms free to change sites]", "eV": {"r²SCAN+rVV10": -1.06, "HSE06-D3(BJ)": -1.05, "rev-vdW-DF2": -1.06, "RPBE": -1.36, "ωB97M-V": -1.1}, "agreement": "The 4 methods with dispersion agree on the sign, and span 0.05 eV, or 5% of r²SCAN+rVV10's value. RPBE, without dispersion, has the same sign as r²SCAN+rVV10."}, {"quantity": "energy of the whole removal from the bulk crystal", "definition": "[one Ga atom's share of the bulk crystal] + 3 Hdmae → Ga(dmae)₃ + 3 HF", "eV": {"r²SCAN+rVV10": 2.14, "HSE06-D3(BJ)": 1.86, "rev-vdW-DF2": 1.6, "RPBE": 1.66, "ωB97M-V": 1.94}, "agreement": "The 4 methods with dispersion agree on the sign, and span 0.54 eV, or 25% of r²SCAN+rVV10's value. RPBE, without dispersion, has the same sign as r²SCAN+rVV10."}], "notes": ["In the search for the surface with 2 dmae on its Ga atom and 2 F fewer, the learned potential met a form 0.62 eV below its own lowest, in which a ligand was no longer bonded to the reacting atom, and which DFT didn't calculate. That form was passed over, so the state may be metastable.", "With 2 dmae, 1 of the surface's own F has gone to a new site, and that state's energy includes this, on which the methods can differ much.", "In the search for the surface with 3 dmae on its Ga atom and 3 F fewer, the learned potential met a form 0.30 eV below the given one, in which a ligand was no longer bonded to the reacting atom, and which DFT didn't calculate. That form was passed over, so the state may be metastable.", "With 3 dmae, 2 of the surface's own F have gone to new sites, and that state's energy includes this, on which the methods can differ much.", "The energies of leaving and removal are to the vacancy at the atom's own site. Adding the energy of healing gives them once its neighbours have moved."], "states": {"about": "All of these are r²SCAN+rVV10's, unless a key names another method. An atom's number is its place in the cell, and a bonded neighbour is any atom within about 1.3 times the sum of the covalent radii. A slab's gap and edges are those of the whole thin slab at its k-points, surface states and underside included, so they aren't the material's own. Where a molecule has no bound empty level, its LUMO is a state of its box. The dipole is the whole cell's, and is positive where its positive end is on top. Numbers differ from state to state. Positions are those of the reacting atom, its ligands and their bonded neighbours, or of the atoms around a vacancy, with the vacuum along +z.", "each": [{"state": "the starting surface", "formula": "Ga₄₈F₁₄₄", "bonded_neighbours_Å": {"Ga44": "F173 1.83, F96 1.84, F172 1.84, F171 1.85, F175 1.85"}, "bonds_that_tie_it_to_the_surface_Å": {"Ga44": [1.83, 1.84, 1.84, 1.85, 1.85]}, "bader_charges_e": {"Ga44": 2.23}, "gap_eV": {"r²SCAN+rVV10": 4.49, "HSE06-D3(BJ)": 6.03}, "band_edges_from_the_vacuum_eV": {"r²SCAN+rVV10": {"highest_filled": -10.25, "lowest_empty": -5.76}, "HSE06-D3(BJ)": {"highest_filled": -11.43, "lowest_empty": -5.4}}, "dipole_e_Å": 0.0, "positions_Å": "Ga44 1.17 7.77 14.68; F96 -0.48 7.32 15.37; F171 2.97 8.10 14.45; F172 1.01 9.45 15.44; F173 0.60 8.18 12.99; F175 1.55 5.98 14.48"}, {"state": "the surface with 2 dmae on its Ga atom and 2 F fewer", "formula": "Ga₄₈C₈H₂₀N₂O₂F₁₄₂", "other_starts_relaxed_by_dft_lie_higher_by_eV": [0.2, 0.23, 0.92, 1.44], "bonded_neighbours_Å": {"Ga44": "F172 1.83, F171 1.88, F96 1.93, O191 1.91, O207 1.92"}, "bonds_that_tie_it_to_the_surface_Å": {"Ga44": [1.83, 1.88, 1.93]}, "ligands'_bonds_to_metal_atoms_Å": ["dmae: O191–Ga44 1.91, O191–Ga48 1.98, N194–Ga29 2.11", "dmae: O207–Ga44 1.92, O207–Ga45 2.01, N210–Ga45 2.05"], "rise_from_its_starting_place_Å": 0.17, "bader_charges_e": {"Ga44": 2.13, "O191": -1.2, "N194": -1.07, "O207": -1.17, "N210": -1.1, "sum over the ligands": -0.81}, "gap_eV": {"r²SCAN+rVV10": 4.18, "HSE06-D3(BJ)": 5.53}, "dipole_e_Å": 2.24}, {"state": "the surface with 3 dmae on its Ga atom and 3 F fewer", "formula": "Ga₄₈C₁₂H₃₀N₃O₃F₁₄₁", "other_starts_relaxed_by_dft_lie_higher_by_eV": [0.14, 0.47, 0.73, 2.19, 2.39, 2.39, 2.51], "bonded_neighbours_Å": {"Ga44": "F171 1.83, F173 1.92, O206 1.92, O190 1.93, O222 2.00"}, "bonds_that_tie_it_to_the_surface_Å": {"Ga44": [1.83, 1.92]}, "ligands'_bonds_to_metal_atoms_Å": ["dmae: O190–Ga15 1.97, O190–Ga44 1.93, N193–Ga16 2.10", "dmae: O206–Ga44 1.92, O206–Ga46 2.04, N209–Ga46 2.09", "dmae: O222–Ga44 2.00, O222–Ga48 1.94, N225–Ga48 2.13"], "rise_from_its_starting_place_Å": 0.28, "bader_charges_e": {"Ga44": 2.1, "O190": -1.19, "N193": -1.07, "O206": -1.18, "N209": -1.1, "O222": -1.2, "N225": -1.09, "sum over the ligands": -1.31}, "gap_eV": {"r²SCAN+rVV10": 4.12, "HSE06-D3(BJ)": 5.41}, "band_edges_from_the_vacuum_eV": {"r²SCAN+rVV10": {"highest_filled": -7.26, "lowest_empty": -3.14}, "HSE06-D3(BJ)": {"highest_filled": -8.14, "lowest_empty": -2.73}}, "dipole_e_Å": 2.94, "positions_Å": "Ga15 -2.38 7.86 15.04; Ga16 -2.54 4.29 15.03; Ga44 1.02 7.78 14.96; Ga46 4.76 7.57 15.23; Ga48 1.37 11.36 15.12; F171 0.72 8.19 13.20; F173 1.48 5.99 14.45; O190 -0.65 7.21 15.73; C191 -0.67 6.55 17.04; C192 -1.92 5.82 17.54; N193 -2.27 4.43 17.10; C194 -1.26 3.47 17.63; C195 -3.55 4.11 17.80; H196 0.19 5.89 17.08; H197 -0.55 7.32 17.80; H198 -1.73 5.74 18.61; H199 -2.80 6.44 17.42; H200 -1.53 2.47 17.30; H201 -1.29 3.51 18.72; H202 -0.27 3.73 17.29; H203 -3.82 3.08 17.59; H204 -4.34 4.77 17.45; H205 -3.40 4.25 18.87; O206 2.80 7.93 15.67; C207 2.67 7.64 17.08; C208 3.85 8.24 17.81; N209 5.08 7.61 17.29; C210 6.27 8.40 17.74; C211 5.24 6.24 17.86; H212 1.75 8.09 17.47; H213 2.61 6.56 17.23; H214 3.77 8.08 18.89; H215 3.93 9.31 17.60; H216 6.21 8.53 18.82; H217 6.28 9.38 17.26; H218 7.16 7.83 17.50; H219 6.09 5.76 17.40; H220 5.40 6.34 18.93; H221 4.36 5.63 17.67; O222 0.70 9.62 15.66; C223 0.07 9.83 16.93; C224 1.01 10.64 17.79; N225 1.24 11.96 17.15; C226 0.13 12.86 17.56; C227 2.51 12.55 17.65; H228 -0.17 8.89 17.40; H229 -0.89 10.34 16.80; H230 1.97 10.14 17.86; H231 0.61 10.78 18.81; H232 -0.82 12.53 17.16; H233 0.32 13.87 17.20; H234 0.08 12.88 18.66; H235 2.43 12.71 18.73; H236 3.35 11.89 17.43; H237 2.69 13.51 17.17"}, {"state": "Hdmae", "formula": "C₄H₁₁NO", "bonded_neighbours_Å": {"H1": "O2 0.97"}, "bader_charges_e": {"H1": 0.57, "O2": -1.14, "N5": -1.05}}, {"state": "HF", "formula": "HF", "bonded_neighbours_Å": {"H1": "F2 0.92"}, "bader_charges_e": {"H1": 0.72, "F2": -0.72}}, {"state": "the surface without its Ga atom and 3 F", "formula": "Ga₄₇F₁₄₁", "other_starts_relaxed_by_dft_lie_higher_by_eV": [0.08, 0.1, 0.12, 0.19], "bonded_neighbours_Å": {"F170": "Ga40 1.77", "F172": "Ga44 1.72", "F95": "Ga15 1.73", "Ga47": "F180 1.72, F158 1.84, F173 1.89, F166 1.92, F76 1.93", "Ga44": "F172 1.72, F168 1.85, F169 1.89, F98 1.91, F171 1.92", "Ga45": "F179 1.72, F140 1.83, F127 1.86, F148 1.94, F167 1.97", "Ga31": "F174 1.86, F138 1.87, F141 1.90, F139 1.91, F137 1.92, F140 1.94"}, "gap_eV": {"r²SCAN+rVV10": 4.33, "HSE06-D3(BJ)": 5.87}, "dipole_e_Å": 0.64, "positions_Å": "Ga31 8.52 7.81 14.83; Ga44 1.09 4.17 14.93; Ga45 5.00 7.67 15.12; Ga47 1.45 11.27 14.92; F95 12.64 7.85 16.36; F170 0.66 8.26 12.97; F172 1.39 5.84 15.25"}, {"state": "Ga(dmae)₃", "formula": "GaC₁₂H₃₀N₃O₃", "other_starts_relaxed_by_dft_lie_higher_by_eV": [0.08], "bonded_neighbours_Å": {"Ga1": "O34 1.83, O2 1.85, O18 1.86, N21 2.15, N5 2.19"}, "bader_charges_e": {"Ga1": 1.91, "O2": -1.22, "N5": -1.09, "O18": -1.22, "N21": -1.09, "O34": -1.23, "N37": -1.04}, "homo_lumo_gap_eV": {"r²SCAN+rVV10": 4.88, "HSE06-D3(BJ)": 5.3}, "positions_Å": "Ga1 9.55 9.87 9.07; O2 8.63 8.91 7.79; C3 9.16 7.68 7.41; C4 10.30 7.26 8.35; N5 11.14 8.43 8.64; C6 11.89 8.87 7.45; C7 12.05 8.19 9.75; H8 8.39 6.90 7.44; H9 9.53 7.71 6.38; H10 9.88 6.94 9.31; H11 10.89 6.44 7.93; H12 11.20 9.13 6.65; H13 12.46 9.76 7.71; H14 12.56 8.07 7.11; H15 11.48 7.85 10.61; H16 12.79 7.42 9.49; H17 12.57 9.11 10.00; O18 10.83 11.22 9.01; C19 10.33 12.53 8.94; C20 8.87 12.59 9.41; N21 8.13 11.47 8.81; C22 6.88 11.20 9.53; C23 7.85 11.70 7.39; H24 10.41 12.92 7.92; H25 10.91 13.20 9.59; H26 8.40 13.55 9.16; H27 8.82 12.43 10.49; H28 6.41 10.31 9.10; H29 7.12 11.01 10.58; H30 6.19 12.05 9.44; H31 7.35 10.83 6.97; H32 7.23 12.60 7.26; H33 8.79 11.85 6.85; O34 9.12 9.31 10.76; C35 9.88 9.62 11.89; C36 9.04 10.27 12.98; N37 8.67 11.66 12.71; C38 7.56 12.07 13.54; C39 9.80 12.55 12.89; H40 10.30 8.70 12.33; H41 10.74 10.27 11.65; H42 9.57 10.19 13.95; H43 8.12 9.69 13.06; H44 7.80 12.03 14.62; H45 6.70 11.43 13.36; H46 7.28 13.10 13.30; H47 9.50 13.57 12.65; H48 10.17 12.54 13.94; H49 10.62 12.27 12.24"}, {"state": "GaF₃", "formula": "GaF₃", "bonded_neighbours_Å": {"Ga1": "F4 1.72, F2 1.72, F3 1.72"}, "bader_charges_e": {"Ga1": 2.07, "F4": -0.69}}, {"state": "the surface without its Ga atom and 3 F, with its other metal atoms free to change sites", "formula": "Ga₄₇F₁₄₁", "other_starts_relaxed_by_dft_lie_higher_by_eV": [0.74, 0.94, 0.95, 1.15, 1.26], "bonded_neighbours_Å": {"F172": "Ga45 1.95, Ga44 1.96", "Ga45": "F95 1.85, F170 1.86, F169 1.90, F172 1.95, F97 1.98, F96 1.99", "F169": "Ga45 1.90, Ga47 1.97", "F170": "Ga45 1.86, Ga40 1.89", "F95": "Ga45 1.85, Ga15 1.92", "Ga15": "F174 1.71, F179 1.89, F99 1.90, F177 1.91, F95 1.92", "Ga31": "F139 1.72, F138 1.84, F137 1.90, F166 1.91, F127 2.01", "Ga16": "F102 1.85, F101 1.87, F100 1.89, F177 1.90, F99 1.91, F98 1.93"}, "gap_eV": {"r²SCAN+rVV10": 4.44, "HSE06-D3(BJ)": 5.98}, "dipole_e_Å": 0.3}]}, "notes_on_the_results": {"doubts": ["In the surface with 3 dmae on its Ga atom and 3 F fewer the ligands come within 2.9 Å of their periodic images, so its energy is that of a crowded layer."]}, "run_times": ["r²SCAN+rVV10 relaxation in our DFT code, with the learned potential PET-MAD choosing the steps, 27 runs (188 to 237 atoms): 59 to 914 s each on 16 vCPUs (AMD EPYC, AMD EPYC 9755, Intel Xeon, Intel Xeon Platinum 8259CL).", "r²SCAN+rVV10 single point in our DFT code, with a search for lower electronic states, 27 runs (188 to 237 atoms): 98 to 513 s each on 16 vCPUs (AMD EPYC, AMD EPYC 9755, Intel Xeon, Intel Xeon 6975P-C, Intel Xeon Platinum 8488C).", "search for low forms with the learned potential PET-MAD and D3(BJ), 9 runs (188 to 237 atoms): 2,524 to 16,085 s each on 16 vCPUs (AMD EPYC, Intel Xeon).", "search for low forms with the learned potential PET-MAD and D3(BJ) (192 atoms): 2,441 s on 32 vCPUs (Intel Xeon).", "rev-vdW-DF2 single point in our DFT code, with a search for lower electronic states, 5 runs (188 to 237 atoms): 71 to 234 s each on 16 vCPUs (AMD EPYC, AMD EPYC 9755, Intel Xeon).", "RPBE single point in our DFT code, with a search for lower electronic states, 5 runs (188 to 237 atoms): 50 to 221 s each on 16 vCPUs (AMD EPYC, AMD EPYC 9755).", "HSE06-D3(BJ) single point in our DFT code, with a search for lower electronic states, 2 runs (188 to 192 atoms): 20 to 21 s each on one H200.", "ωB97M-V single point in our DFT code, with a search for lower electronic states (192 atoms): 58 s on one H200.", "HSE06-D3(BJ) single point in our DFT code, with a search for lower electronic states, 3 runs (188 to 237 atoms): 21 to 30 s each on one H100.", "ωB97M-V single point in our DFT code, with a search for lower electronic states, 4 runs (188 to 237 atoms): 59 to 85 s each on one H100.", "search for a molecule's low forms with the learned potential OrbMol-v2, 4 runs (2 to 49 atoms): 16 to 259 s each on 8 vCPUs (AMD EPYC, Intel Xeon).", "r²SCAN+rVV10 relaxation of a molecule in our DFT code, with the learned potential OrbMol-v2 choosing the steps, 5 runs (2 to 49 atoms): 12 to 161 s each on 16 vCPUs (AMD EPYC, Intel Xeon).", "r²SCAN+rVV10 single point of a molecule in our DFT code, with a search for lower electronic states, 3 runs (2 to 17 atoms): 29 to 51 s each on 8 vCPUs (AMD EPYC).", "rev-vdW-DF2 single point of a molecule in our DFT code, with a search for lower electronic states, 3 runs (2 to 17 atoms): 18 to 31 s each on 8 vCPUs (AMD EPYC).", "RPBE single point of a molecule in our DFT code, with a search for lower electronic states, 3 runs (2 to 17 atoms): 9 to 18 s each on 8 vCPUs (AMD EPYC).", "HSE06-D3(BJ) single point of a molecule in our DFT code, with a search for lower electronic states (17 atoms): 17 s on one H200.", "ωB97M-V single point of a molecule in our DFT code, with a search for lower electronic states (17 atoms): 19 s on one H200.", "HSE06-D3(BJ) single point of a molecule in our DFT code, with a search for lower electronic states, 2 runs (2 to 4 atoms): 19 to 23 s each on 8 vCPUs (AMD EPYC).", "ωB97M-V single point of a molecule in our DFT code, with a search for lower electronic states, 2 runs (2 to 4 atoms): 61 to 66 s each on 8 vCPUs (AMD EPYC).", "r²SCAN+rVV10 single point of a molecule in our DFT code, with a search for lower electronic states, 2 runs (49 atoms): 140 to 204 s each on 16 vCPUs (Intel Xeon).", "rev-vdW-DF2 single point of a molecule in our DFT code, with a search for lower electronic states (49 atoms): 83 s on 16 vCPUs (Intel Xeon).", "RPBE single point of a molecule in our DFT code, with a search for lower electronic states (49 atoms): 67 s on 16 vCPUs (Intel Xeon).", "HSE06-D3(BJ) single point of a molecule in our DFT code, with a search for lower electronic states (49 atoms): 18 s on one H100.", "ωB97M-V single point of a molecule in our DFT code, with a search for lower electronic states (49 atoms): 28 s on one H100.", "r²SCAN+rVV10 single point of the bulk crystal in our DFT code, with a search for lower electronic states (8 atoms): 5 s on 16 vCPUs (AMD EPYC).", "rev-vdW-DF2 single point of the bulk crystal in our DFT code, with a search for lower electronic states (8 atoms): 5 s on 16 vCPUs (AMD EPYC).", "RPBE single point of the bulk crystal in our DFT code, with a search for lower electronic states (8 atoms): 4 s on 16 vCPUs (AMD EPYC).", "HSE06-D3(BJ) single point of the bulk crystal in our DFT code, with a search for lower electronic states (8 atoms): 56 s on 16 vCPUs (AMD EPYC).", "ωB97M-V single point of the bulk crystal in our DFT code, with a search for lower electronic states (8 atoms): 18 s on one H200."]}